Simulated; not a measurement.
{"formula": "Bi2Se3", "space_group": "R-3m", "property": "point defect", "of": {"defect": "N on Se's site", "site": ["Se", "6c", 0, 0, 0.2145]}, "method": {"name": "HSE06 supercell at one k-point, with the atoms relaxed from where r²SCAN+rVV10 left them after a search in PBEsol, and corrected for its size, with r²SCAN+rVV10's changes of energy in a larger supercell of 95 atoms", "program": "VASP 6.6.1, with our DFT code for the band gap and the permittivities, our DFT code for the step to the valence-band top and the gap's change on relaxing, and pydefect 0.10.1 for the correction", "known_error": "Only two deep acceptors' levels were checked, which were 0.06 and 0.13 eV deeper than measured; those tests had no larger supercell and no relaxation in the hybrid. Any check of this hybrid's levels against measurement, here or in the notes, used r²SCAN's step from the supercell's highest filled level to the valence-band top. None was repeated with the hybrid's own step, which is used here. That step is calculated in our DFT code, and is taken to be the same in VASP."}, "notes": ["Only the nearest neighbours are listed, so longer bonds may be left out. An element's sites are numbered in the order in which the structure lists them.", "The remaining notes are on the crystal's structure and ground state.", "Without spin–orbit coupling, the gap in r²SCAN+rVV10 of a compound of Pb, Bi or Po can be far wider than the real one, as it is in PbTe and Bi₂Te₃.", "With spin–orbit coupling a gap in r²SCAN+rVV10 is usually too narrow, so it needn't be nearer the real one than the gap without."], "caution": "Some of these results are doubtful; see the notes after them.", "structure": {"cell": {"a": 4.144, "c": 29.345}, "sites": [["Bi", "6c", 0, 0, 0.3992], ["Se", "3a", 0, 0, 0], ["Se", "6c", 0, 0, 0.2145]], "relaxed_in": "r²SCAN+rVV10", "starting_structure": "a measured one from the Crystallography Open Database"}, "values": {"host_band_gap_eV": 0.86, "stable_charges": [3, -1], "transition_levels": [{"charges": "+3/-1", "above_valence_band_eV": 0.21, "below_conduction_band_eV": 0.66}]}, "ground_state": {"method": "r²SCAN+rVV10", "program": "our DFT code", "energy_above_hull_meV_per_atom": 0, "magnetic_order": "none"}, "notes_on_the_results": {"notes": ["Charges from +3 to −1 were calculated, in a supercell of 50 atoms whose images lie 11.0 Å apart. There, at one mean-value k-point, away from Γ, VASP relaxed 35 defect structures with PBEsol, and then, with r²SCAN+rVV10, the best at each charge that the defect held. A relaxation stops, often at its first step in the second functional, once it is predicted to gain under 4 meV more in the first or 8 meV in the second, and that gain is counted. One that runs out of steps may have up to 50 meV left. The size correction (after Kumagai and Oba) uses a static permittivity of 14 to 81 by axis. Each of two sites of Se had its own search through the charges. The numbers here are for the site Se2, on which the defect costs least in r²SCAN+rVV10, to within 0.05 eV, at a charge of +3.", "VASP then relaxed the perfect cell and five of the defect's structures in HSE06, on the same lattice but without dispersion forces. The perfect cell's atoms moved by up to 0.05 Å, which gained 0.07 eV, and the defect's structures were given the same moves beforehand. The valence-band top is the perfect cell's highest level, moved by HSE06's own step from its k-point to the true top. The gap of 0.86 eV is HSE06's by our DFT code on r²SCAN's structure, plus the 0.04 eV by which relaxing widened it in the crystal's own cell. Spin–orbit coupling is left out, and may narrow that gap by up to about 1 eV. The step from the perfect cell's highest filled level to the valence-band top is 0.29 eV, by two HSE06 runs in our DFT code: the relaxed perfect supercell at its one k-point, and the crystal's own cell on a k-mesh, with its atoms given that part of the supercell's moves which keeps the crystal's symmetry. Having only one k-point shifts that level, usually downwards through the exact exchange, and counting the step from it cancels that error.", "With r²SCAN+rVV10, VASP also relaxed the states that are stable or nearly so in a larger supercell, of 95 atoms whose images lie 14.3 Å apart, and corrected them likewise. That changed their energies by +0.06 eV at +3, +0.14 eV at +2, +0.07 eV at +1, −0.01 eV at 0 and +0.03 eV at −1. HSE06 wasn't run in that cell, and its energies at those charges are given the same changes.", "As the Fermi level rises through the gap, the defect's charge goes from +3 to −1. (+3/−1) lies 0.21 eV above the valence-band top and 0.66 eV below the conduction-band bottom. It takes more than one electron at once (negative U), and there the charge +2 lies 0.54 eV higher, +1 lies 0.55 eV higher and 0 lies 0.20 eV higher by a hydrogen-like estimate.", "Counting from the valence-band top, the study from r²SCAN+rVV10's energies, in HSE06's gap of 0.82 eV on r²SCAN's structure, has (+3/−1) at 0.04 eV.", "At a charge of −1, it has 3 Bi at 2.22 Å, where Se had 3 Bi at 2.84 Å, and lies 0.7 Å off the site. At a charge of +3, it has 1 Se at 1.87 Å and 3 Bi at 2.40 to 2.52 Å, where Se had 3 Bi at 2.84 Å, and lies 0.5 Å off the site, and one Se atom has moved 2.4 Å towards the defect's site.", "At a charge of +1 it can rearrange, but the best such structure that was found misses being stable by 0.55 eV where it comes nearest: it has 1 Se at 1.89 Å and 2 Bi at 2.27 Å, where Se had 3 Bi at 2.84 Å, and lies 1.3 Å off the site, and one Se atom has moved 1.1 Å towards the defect's site.", "The defect's own relaxation in HSE06 gained 0.11 eV at +3, 0.04 eV at +2, 0.03 eV at +1, 0.05 eV at 0 and 0.01 eV at −1.", "That near the valence-band top, and at so high a charge, (+3/−1) may not lie in the gap at all, given the error of the correction for the cell's size.", "The levels on the other site are only for information, and are from r²SCAN+rVV10's energies in the first supercell, counted from HSE06's valence-band top. On Se1 it costs 0.77 eV more in mid-gap, and has (0/−1) shallow, under 0.01 eV from the valence-band top by a hydrogen-like model."]}, "run_times": {"this_property": ["Our DFT code, r²SCAN single point, 2 runs (5 atoms): 5 s (100 k-points) and 8 s (338 k-points) on 4 vCPUs (AMD EPYC).", "Our DFT code, r²SCAN single point with band energies, 3 runs (5 atoms): from 4 s (121 k-points, bands at 4 k-points) to 13 s (200 k-points, bands at 104 k-points) on 4 vCPUs (AMD EPYC), summing to 25 s.", "Our DFT code, HSE06 single point with band energies (5 atoms, 121 k-points, bands at 4 k-points): 66 s on 16 vCPUs (AMD EPYC).", "Our DFT code, r²SCAN DFPT Γ-point phonons, permittivity and Born charges with their ground state (5 atoms, 338 k-points, further k-points of its own for the field's response): 59 s on 16 vCPUs (AMD EPYC).", "pydefect, finite-size charge corrections, 43 runs: 2 to 4 s each on 4 vCPUs, summing to 1.9 min.", "Our DFT code, HSE06 single point of the perfect supercell for the step to the valence-band top (50 atoms, 1 k-point): 32 s on 16 vCPUs (Intel Xeon).", "Our DFT code, HSE06 single point with band edges, on the relaxed atoms, for the step to the valence-band top (5 atoms, 147 k-points): 18 s on 16 vCPUs (Intel Xeon).", "Our DFT code, HSE06 single point with band edges for the step to the valence-band top (5 atoms, 147 k-points): 16 s on 16 vCPUs (Intel Xeon).", "Its runs, timed or not, include those on the perfect crystal, and the semilocal search for the defect's structures."]}}